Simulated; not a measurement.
{"property": "capture of carriers at a defect's level", "host": "monoclinic HfO₂", "formula": "HfO2", "space_group": "P2_1/c", "defect": "In on a site of Hf next to Ti on a site of Hf", "symbol": "In_Hf–Ti_Hf", "level": "(+1/0)", "series": ["Capture at the levels of In_Hf–Ti_Hf in monoclinic HfO₂", "Capture at the (+1/0) level of In_Hf in monoclinic HfO₂, alone and with a neighbouring defect", "Capture at the (+1/0) level of Ti_Hf in monoclinic HfO₂, alone and with a neighbouring defect"], "method": "Every value is calculated by DFT, and not measured, in our plane-wave PAW DFT code. Each is under its method's name: the screened hybrid HSE06; DD-r²SCAN, which is r²SCAN with a share of 1/ε∞ = 0.22 of unscreened exact exchange; the middle-range hybrid HISS; or plain r²SCAN, whose gap is too narrow. The cell has 144 sites, on r²SCAN's lattice, with one mean-value k-point and smooth cutoffs centred on 510 eV (HSE06 and HISS) and 540 eV (DD-r²SCAN and r²SCAN). Each charge's start came from a search of many sites, shapes and spins in r²SCAN and HSE06, on an earlier build. HSE06 relaxed those starts. To find two states that a downhill path joins, one charge's structure is then given the other charge and relaxed. Each method relaxed both states at those spins, and followed each along the line through the minima, with closed shells kept unpolarised. Lower electronic states were searched for at both minima's structures, and not at the other points. The points take a looser SCF tolerance than the default, which moved a test's energy by under 0.2 meV. Where the carrier leaves its orbital on the defect, the difference of the two curves is extended as a straight line. Levels have Kumagai and Oba's correction (Phys. Rev. B 89, 195205), and count from that method's own band edges. The ions beyond the cell are added, as a second vibration that a point charge displaces, to the relaxation energies, Huang–Rhys factors, light, barriers and cross-sections. Cross-sections follow Alkauskas, Yan and Van de Walle (Phys. Rev. B 90, 075202), on each method's anharmonic curves. All take HSE06's electron–phonon coupling with the bands within 26 meV of the edge, uncorrected for the cell's charge, and a point charge's Sommerfeld factor at HSE06's harmonic mean mass. That analysis is by our own code. There is no spin–orbit coupling, dispersion term, vibrational entropy or narrowing of the gap by vibrations.", "lab_check": {"result": "This kind missed most of the marks that were set before it was compared with measurements. Only its levels passed. The figures are HSE06's, mostly for Si, Ge and GaN, and no gate oxide or silicon nitride was checked.", "levels": "Passed in HSE06 and DD-r²SCAN, and missed in the other two. 55 of 57 were found, and missed by 0.13 eV on average (10% of the gap), and by up to 0.67. DD-r²SCAN's missed by 0.13, HISS's by 0.18 and r²SCAN's by 0.28. Differences within a host missed by 0.14 eV, which is 90% of their mean size, though those over 0.2 eV had the right sign in 93% of pairs. The only three in oxides (Ga₂O₃ and ZnO) were all about 0.4 eV too shallow (34 to 71% of their depth). HSE06's gaps of GaN and AlN are 8% too narrow, and the other hybrids' 5 to 16% too wide. Oxides' gaps may be further off.", "relaxation_energies": "Missed. 20 were too large by 0.17 eV on average (53% of the measured mean), as an offset and not a factor, and the other hybrids' were larger still. In GaN about 0.07 eV of that comes from how the measured ones are defined. Changes within a host were good to 28%, and those over 0.1 eV had the right sign in 96% of pairs. Ten phonon energies were 37% too low, largely as they leave out the ions beyond the cell.", "light": "Missed. All 16 energies were too low, by 0.45 eV on average (17%; DD-r²SCAN's missed by 12% and HISS's by 11%) and by up to 1.3 in ZnO, though changes over 0.2 eV within a host all had the right sign. Ten widths in GaN were within 11% on average, but their order was unreliable.", "cross_sections": "Missed badly. 30 of 44 got a value. The 16 that release under three times their relaxation energy were off by a median factor of 10, and by up to 10⁵. The other 14 were off by a median factor of about 6,000, and by up to 10¹⁰ or more, nearly all too low, as were all 7 at attractive centres.", "barriers": "Missed. The cross-sections' own had a value for only 11, which missed by 0.02 eV on average, or as much as their size. Of the 16 classical barriers on the curves, 8 were under 0.1 eV, and the rest were 0.12 to 2.3 eV. So a high barrier or a small cross-section here doesn't show that the real capture is slow."}, "known_error": "A random sample, of 69 levels of 25 defects, was repeated in HSE06 in a cell about twice as large, at one k-point. In gaps over 2 eV the levels moved by 0.3% of the gap on average, the relaxation energies by 1.5% of their mean and the barriers by 5% of theirs. In narrower gaps those were 1.3%, 7% and 27%, the last mostly in a few cases. Cross-sections typically moved under twofold, but at worst by over 10⁵ (in Ge). By the later, fuller set of those repeats, about one in nine distances between the minima, and one in seven Huang–Rhys factors, moved by 10% or more. Searching 26 crossings in all coordinates changed their barriers by about 20% of their mean, and lowered 5 by over 0.1 eV. In a small cell, VASP's HSE06 repeated 172 sums of the two relaxation energies to 0.3% of their mean in the wider gaps, and to 0.5% in the narrower. In one more it ended in another electronic state, and was 55% higher. A barrier that rests on an extended curve is rough. Searching 61 defects again, with three times the random moves, found a lower state at 7 of their 183 stable charges (4%).", "definitions": "Q is the mass-weighted distance along the straight line from the higher charge's minimum (x = 0) to the lower's (x = 1). A charge's relaxation energy is its energy at the other's structure above its own minimum. Its phonon energy is from the cell's curvature along Q about that minimum, and its Huang–Rhys factor counts the phonons in its relaxation. A barrier on the curves is the least classical energy at which the two states meet, with the carrier at its band's edge. Tunnelling or a crossing off the line can make a real activation energy far lower, and a repulsive centre's field adds to it. Marcus's is (released − λ)²/4λ, for the mean relaxation energy λ, where the two are within twofold. A capture is inverted if it releases more than the final charge's relaxation energy. Light's energies are vertical ones, between the level and that band's edge. They're given where they lie in the gap and both charges keep the carrier on the defect, and don't show that it glows. A width is at half height, for a Gaussian. It takes one vibration along the line for all those in the cell, and so is narrower than they would give wherever soft and stiff ones both take part. A cross-section is for direct capture by many phonons alone, into one final structure, and is the coefficient over √(3kT/m), with the density-of-states mass. It leaves out capture through excited or hydrogen-like states, other vibrations, Auger capture and light, so a real one can be far larger. The carrier is taken to be in its band, though many oxides trap holes by themselves. A host's atom between the sites, with an empty site beside it, has sometimes just swung aside by about 1 Å, with its bonds whole. A small v is a vacancy.", "notes_with_values_in_HSE06_unless_they_name_another_method": ["In this host HSE06 traps a hole with no defect, about 0.11 eV from its band's edge. So a defect binds one only by as much as its level is deeper than that.", "Some of these results are doubtful; see the notes after them."], "band_gap_eV": {"HSE06": 5.72, "DD-r²SCAN": 6.58, "HISS": 6.58, "r²SCAN": 4.59}, "level_above_valence_band_eV": {"HSE06": 0.42, "DD-r²SCAN": 0.9, "HISS": 0.94}, "distance_between_the_minima_u½Å": {"HSE06": 2.71, "DD-r²SCAN": 2.94, "HISS": 3.09}, "longest_move_of_an_atom_Å": {"HSE06": 0.17, "DD-r²SCAN": 0.14, "HISS": 0.16}, "part_of_each_relaxation_energy_from_ions_beyond_the_cell_eV": 0.28, "states": [{"charge": 1, "net_spin_μB": 2, "structure_in_HSE06": "One Ti lies on a 7-fold site of Hf, with 7 O at 1.91 to 2.12 Å. One In lies on a 7-fold site of Hf, with 7 O at 2.08 to 2.37 Å. Those two atoms are 3.54 Å apart.", "relaxation_is_a_rough_one_from_an_extended_curve_in": "HSE06, DD-r²SCAN and HISS", "relaxation_energy_eV": {"HSE06": 1.15, "DD-r²SCAN": 1.19, "HISS": 1.38}, "phonon_energy_meV": {"HSE06": 32, "DD-r²SCAN": 31, "HISS": 31}, "Huang_Rhys_factor": {"HSE06": 31.0, "DD-r²SCAN": 33.0, "HISS": 39.0}}, {"charge": 0, "net_spin_μB": 1, "structure_in_HSE06": "One Ti lies on a 7-fold site of Hf, with 7 O at 1.88 to 2.27 Å. One In lies on a 7-fold site of Hf, with 7 O at 2.09 to 2.40 Å. Those two atoms are 3.39 Å apart.", "relaxation_energy_eV": {"HSE06": 1.37, "DD-r²SCAN": 1.35, "HISS": 1.44}, "phonon_energy_meV": {"HSE06": 36, "DD-r²SCAN": 33, "HISS": 33}, "Huang_Rhys_factor": {"HSE06": 34.0, "DD-r²SCAN": 35.0, "HISS": 38.0}}], "electron_capture": {"reaction": "In_Hf–Ti_Hf(+1) + e⁻ → In_Hf–Ti_Hf(0)", "centre": "attractive", "energy_released_eV": {"HSE06": 5.3, "DD-r²SCAN": 5.68, "HISS": 5.63}, "barrier_rests_on_an_extended_curve_in": "HSE06, DD-r²SCAN and HISS", "barrier_on_the_curves_eV": {"HSE06": "over 2.5", "DD-r²SCAN": "over 2.5", "HISS": "over 2.5"}, "Marcus's_barrier_eV": {"HSE06": "over 2.5", "DD-r²SCAN": "over 2.5", "HISS": "over 2.5"}, "emitted_light_eV": {"HSE06": 3.93, "DD-r²SCAN": 4.33, "HISS": 4.19}, "its_width_at_0_K_eV": {"HSE06": 0.59, "DD-r²SCAN": 0.56, "HISS": 0.57}, "doubts_on_the_cross_section": "In HSE06 the capture releases over three times its relaxation energy, where one vibration gives far too little, and other routes usually take over. An attractive centre often captures much faster through its hydrogen-like states.", "direct_multiphonon_cross_section_at_300_K_cm²": {"HSE06": "under 1e-24", "DD-r²SCAN": "under 1e-24", "HISS": "under 1e-24"}, "in_HSE06": {"coupling_eV_per_u½Å": 0.0092, "coupling_taken_at": "In_Hf–Ti_Hf(+1)", "Sommerfeld_factor_at_300_K": 10.0}}, "hole_capture": {"reaction": "In_Hf–Ti_Hf(0) + h⁺ → In_Hf–Ti_Hf(+1)", "centre": "neutral", "energy_released_eV": {"HSE06": 0.42, "DD-r²SCAN": 0.9, "HISS": 0.94}, "barrier_rests_on_an_extended_curve_in": "HSE06, DD-r²SCAN and HISS", "barrier_on_the_curves_eV": {"DD-r²SCAN": 0.02, "HISS": 0.04}, "Marcus's_barrier_eV": {"HSE06": 0.14, "DD-r²SCAN": 0.03, "HISS": 0.04}, "absorbed_light_that_frees_the_carrier_eV": {"HSE06": 1.79, "DD-r²SCAN": 2.25, "HISS": 2.38}, "doubts_on_the_cross_section": "A value over 1.4e-14 cm² passes what s-wave scattering allows at 300 K, so it only shows that the capture is very fast.", "direct_multiphonon_cross_section_at_300_K_cm²": {"HSE06": 6e-16, "DD-r²SCAN": 3.5e-14, "HISS": 1.8e-14}, "its_range_among_the_hybrids_in_decades": 1.8, "in_HSE06": {"coupling_eV_per_u½Å": 0.048, "coupling_taken_at": "In_Hf–Ti_Hf(+1)", "Sommerfeld_factor_at_300_K": 1.0, "coefficient_at_300_K_cm³_per_s": 4e-09, "cross_section_cm²": {"150 K": 1.5e-16, "450 K": 1.3e-15}, "its_activation_energy_near_300_K_eV": 0.05}}, "agreement_between_methods": {"the_level_lies": {"in the gap's lower half": "HSE06, DD-r²SCAN and HISS"}, "the_lower_barrier_on_the_curves_is": {"the hole's": "HSE06, DD-r²SCAN and HISS"}, "the_electron's_capture_is": {"inverted": "HSE06, DD-r²SCAN and HISS"}, "the_hole's_capture_is": {"not inverted": "HSE06, DD-r²SCAN and HISS"}, "range_of_λ_among_the_hybrids_as_percent_of_its_mean": 12}, "atoms_in_HSE06": {"orbital_that_takes_the_carrier": "By Löwdin's projections at x = 0.5 and one k-point, which can make like atoms differ, it has 56% on O7 (mostly p) and 17% on O1 (mostly p), and 4% on the half of the atoms that is furthest from the defect.", "bonds_and_near_distances_that_change_most_Å_from_+1_to_0": ["O1–O7 2.30 → 2.59", "Hf1–O1 2.369 → 2.197", "O8–Ti1 2.118 → 2.266", "Hf2–O7 2.164 → 2.016", "O15–Hf2 2.147 → 2.266", "O7–Ti1 2.089 → 1.985", "O2–Ti1 1.991 → 2.094"], "columns": "atom | place at x = 0, in Å from the defect's middle | move to x = 1, in Å | moments at x = 0 and 1, in μB | Bader charges likewise", "nearest_atoms": ["Ti1 | 1.35 -0.21 1.13 | -0.08 -0.10 -0.04 | -0.04 -0.01 | 2.42 2.42", "In1 | -1.35 0.21 -1.13 | 0.10 -0.04 -0.01 | 0.01 0.01 | 2.05 2.05", "O1 | 0.01 -1.49 1.60 | 0.00 -0.04 0.16 | 0.32 0.07 | -1.13 -1.25", "O2 | 1.83 1.21 2.44 | -0.01 -0.02 -0.01 | 0.00 0.00 | -1.35 -1.37", "O3 | 2.71 -1.28 0.13 | 0.03 0.00 0.03 | 0.00 0.00 | -1.35 -1.35", "O4 | 2.27 -1.22 2.66 | 0.02 -0.03 0.01 | 0.00 0.00 | -1.36 -1.37", "O5 | -0.36 0.91 0.91 | -0.02 -0.01 0.01 | 0.80 0.80 | -0.79 -0.80", "O6 | -0.12 1.74 -1.83 | -0.02 0.06 0.00 | 0.03 0.01 | -1.33 -1.33", "O7 | 0.41 -0.93 -0.60 | 0.12 0.08 -0.08 | 0.68 0.01 | -0.87 -1.28", "O8 | 2.18 1.29 -0.11 | 0.04 0.06 -0.01 | 0.03 0.02 | -1.37 -1.38", "O9 | -1.99 -1.24 -2.56 | 0.01 0.00 -0.01 | 0.00 0.00 | -1.38 -1.38", "O10 | -2.82 1.40 -0.06 | 0.02 -0.02 -0.01 | 0.00 0.01 | -1.39 -1.40", "O11 | -2.43 -1.32 0.10 | 0.03 -0.01 0.01 | 0.00 0.00 | -1.38 -1.39", "O12 | -2.50 1.34 -2.80 | 0.00 0.00 -0.01 | 0.00 0.00 | -1.39 -1.39", "Hf1 | 0.76 -2.34 3.68 | -0.02 0.02 0.00 | 0.01 0.00 | 2.77 2.77", "Hf2 | 1.64 -2.42 -1.56 | -0.06 0.08 0.03 | 0.01 0.00 | 2.78 2.77", "O13 | 0.80 -1.60 -3.33 | 0.02 -0.05 -0.07 | 0.03 0.00 | -1.35 -1.36", "O14 | -0.11 -3.43 -1.83 | -0.02 0.01 -0.01 | 0.01 0.00 | -1.35 -1.36", "O15 | 2.67 -3.89 -2.75 | 0.01 -0.01 0.00 | 0.00 0.00 | -1.41 -1.41"]}, "curves_in_HSE06": {"columns": "x | Q in u½Å | the cell's energy in eV above its own minimum, of In_Hf–Ti_Hf(+1) | of In_Hf–Ti_Hf(0). Brackets mark a point that the curve leaves out, as one charge's electrons are changing their state there or before it, and a dash one that wasn't obtained.", "points": ["-1.61 | -4.38 | 2.607 | –", "-1.20 | -3.26 | 1.410 | –", "-0.80 | -2.17 | 0.610 | –", "-0.41 | -1.10 | 0.152 | (1.714)", "0.00 | 0.00 | 0.000 | 1.085", "0.25 | 0.68 | 0.054 | 0.616", "0.50 | 1.36 | 0.206 | 0.276", "0.75 | 2.04 | (0.411) | 0.069", "1.00 | 2.71 | (0.470) | 0.000", "1.36 | 3.68 | (0.599) | 0.143", "1.73 | 4.69 | (1.034) | 0.604", "2.10 | 5.71 | (1.805) | 1.405", "2.49 | 6.77 | (2.975) | 2.607"]}, "host_crystal": {"primitive_cell_Å": ["5.1136 0.0000 -0.0068", "0.0000 5.1816 0.0000", "-0.8647 0.0000 5.2237"], "supercell_matrix": [[-1, 2, -1], [1, 2, 1], [2, -1, -1]], "nearest_image_Å": 12.4, "means_over_directions_in_r²SCAN": {"optical_permittivity": 4.55, "static_permittivity": 17.6, "mean_longitudinal_optical_phonon_meV": 83}, "masses_of_one_band_and_valley_in_HSE06": {"electron": {"density_of_states": 1.6, "harmonic_mean": 1.3}, "hole": {"density_of_states": 3.1, "harmonic_mean": 2.7}}}, "notes_on_the_results": {"notes_with_values_in_HSE06_unless_they_name_another_method": ["The search for starts, in HSE06 or r²SCAN, met a state well under its own lowest In_Hf–Ti_Hf(+1), at this charge or another, in which the host had rearranged further or another defect had formed. That state wasn't taken as a start.", "The search for starts, in HSE06 or r²SCAN, met a state well under its own lowest In_Hf–Ti_Hf(0), at this charge or another, in which the host had rearranged further or another defect had formed. That state wasn't taken as a start.", "In r²SCAN a carrier spread over the cell on relaxing, so there are no values.", "With no defect, this host traps two holes in HSE06 as an O–O bond, and this level is little deeper than that, if at all. "]}, "run_times": ["HSE06 relaxation and search for lower electronic states in our DFT code, 3 runs (144 atoms): 50 to 63 s each on one H100.", "HSE06 in our DFT code: both charges' relaxations, the points of both curves, and the searches for lower electronic states (144 atoms): 407 s on one H100.", "HSE06 relaxation of the perfect supercell, and band edges in the primitive cell, in our DFT code (144 atoms): 19 s on one H200.", "HSE06 electron–phonon couplings with the band edges in our DFT code (144 atoms): 139 s on one H100.", "DD-r²SCAN in our DFT code: both charges' relaxations, the points of both curves, and the searches for lower electronic states (144 atoms): 563 s on one H100.", "DD-r²SCAN relaxation of the perfect supercell, and band edges in the primitive cell, in our DFT code (144 atoms): 17 s on one H200.", "HISS in our DFT code: both charges' relaxations, the points of both curves, and the searches for lower electronic states (144 atoms): 614 s on one H100.", "HISS relaxation of the perfect supercell, and band edges in the primitive cell, in our DFT code (144 atoms): 49 s on one H200.", "r²SCAN in our DFT code: both charges' relaxations, the points of both curves, and the searches for lower electronic states (144 atoms): 2,781 s on 32 vCPUs (AMD EPYC 9755).", "r²SCAN relaxation of the perfect supercell, and band edges in the primitive cell, in our DFT code (144 atoms): 20 s on 32 vCPUs (AMD EPYC)."]}